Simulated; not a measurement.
{"formula": "Hf5MoN6", "space_group": "C2/m", "property": "relaxed structure and formation energy", "method": {"name": "r²SCAN", "program": "dft", "known_error": "On compounds other than oxides and halides in our tests, it missed measured formation enthalpies by 0.06 eV per atom and volumes by 1.6% on average. Its competing phases and elements may have used any of our builds. Put on one zero, their energies agreed within 0.13 meV per atom in nine of ten, but about one magnetic run in fifty ended in another state."}, "notes": ["A learned potential took the relaxation's first steps, and DFT finished it. No distortion of lower symmetry was looked for, except any that an order of spins or orbitals brings, so the crystal may be unstable against one.", "The values with spin–orbit coupling rest on a further run, with no atom moved. All the others leave it out.", "The hull is built from a list of measured and predicted phases of these elements, in the same method. Most of those were relaxed by a learned potential and then loosely by DFT, which in a few left the potential's cell as it was.", "In our tests the cohesive energies of 22 transition metals missed by 0.4 eV per atom on average, and a compound carries its elements' errors in proportion.", "The states at the Fermi level are averaged over about 0.1 eV.", "A label such as Hf1 counts that element's sites, in the structure's order.", "The formation energy is relative to hcp Hf, bcc Mo and N₂ molecules.", "Our list of phases has no other structure of this formula, so none was compared."], "values": {"formation_energy_eV_per_atom": -1.642, "energy_above_hull_meV_per_atom": 105, "cohesive_energy_eV_per_atom": 7.16, "band_gap_eV": 0.0, "states_at_fermi_level_per_eV_per_atom": 0.37, "unenhanced_sommerfeld_coefficient_mJ_per_K2_per_mol_of_atoms": 0.88, "density_g_per_cm3": 13.04, "volume_Å3_per_atom": 11.38, "magnetic_order": "none", "formation_energy_with_spin_orbit_eV_per_atom": -1.637, "band_gap_with_spin_orbit_eV": 0.0, "states_at_fermi_level_with_spin_orbit_per_eV_per_atom": 0.37, "dimensions_of_bonding": 3, "is_polar": false, "nearest_neighbours_Å": {"Hf–N": 2.21, "Mo–N": 2.28}, "neighbours": {"Hf1": "6 N (2 at 2.21 and 4 at 2.26 Å), 10 Hf (4 at 3.14, 4 at 3.17 and 2 at 3.27 Å) and 2 Mo at 3.19 Å [HfN₆ octahedron, angles 87 to 93°]", "Hf2": "6 N (2 at 2.22 and 4 at 2.25 Å), 10 Hf at 3.00 to 3.28 Å and 2 Mo at 3.13 Å [HfN₆ octahedron, angles 87 to 95°]", "Hf3": "6 N (2 at 2.22, 2 at 2.24 and 2 at 2.25 Å), 9 Hf (3 at 3.17, 4 at 3.19 and 2 at 3.22 Å) and 3 Mo (2 at 3.18 and 1 at 3.19 Å) [HfN₆ octahedron]", "Mo": "6 N (2 at 2.28 and 4 at 2.32 Å) and 12 Hf (4 at 3.13, 4 at 3.18 and 4 at 3.19 Å) [MoN₆ octahedron]", "N1": "5 Hf (1 at 2.21 and 4 at 2.22 Å) and 1 Mo at 2.28 Å", "N2": "5 Hf (1 at 2.24, 3 at 2.25 and 1 at 2.26 Å) and 1 Mo at 2.32 Å"}, "lowest_mixture_of_other_formulas": [{"formula": "Hf3N4", "space_group": "Pnma", "share_of_atoms": 0.51, "formation_energy_eV_per_atom": -1.873, "structure_is_from": "the Materials Project"}, {"formula": "Hf3Mo2N3", "space_group": "I4/mmm", "share_of_atoms": 0.333, "formation_energy_eV_per_atom": -1.476, "structure_is_from": "our own calculations"}, {"formula": "Hf7N8", "space_group": "P-1", "share_of_atoms": 0.156, "formation_energy_eV_per_atom": -1.907, "structure_is_from": "OQMD"}], "energy_above_that_mixture_meV_per_atom": 105}, "structure": {"cell": {"a": 5.514, "b": 9.551, "c": 5.49, "beta": 109.17}, "sites": [["Hf", "2a", 0, 0, 0], ["Hf", "4g", 0, 0.3427, 0], ["Hf", "4h", 0, 0.1658, 0.5], ["Mo", "2d", 0, 0.5, 0.5], ["N", "4i", 0.2394, 0, 0.747], ["N", "8j", 0.2434, 0.1723, 0.2439]], "relaxed_in": "r²SCAN", "before_relaxation": {"source": "a calculated one from the Alexandria database", "space_group": "C2/m", "cell": {"a": 5.534, "b": 9.582, "c": 5.501, "beta": 109.37}, "sites": [["Hf", "2a", 0, 0, 0], ["Hf", "4g", 0, 0.3406, 0], ["Hf", "4h", 0, 0.1664, 0.5], ["Mo", "2d", 0, 0.5, 0.5], ["N", "4i", 0.2424, 0, 0.7487], ["N", "8j", 0.2444, 0.1712, 0.2444]]}}, "notes_on_the_results": {"notes": ["Through their 6 N, Hf1 and Hf2 each share edges with 10 Hf and 2 Mo, and corners with 4 Hf (Hf–N–Hf 174 to 177°) and 2 Mo. Through its 6 N, Hf3 shares edges with 9 Hf and 3 Mo, and corners with 6 Hf (Hf–N–Hf 174 to 177°). Through its 6 N, Mo shares edges with 12 Hf, and corners with 6 Hf.", "No lower state came from starting with parallel or opposed spins."]}, "run_times": {"relaxation_and_ground_state": ["The learned potential PET-MAD, first guess at the structure, which DFT may not use (12 atoms): 15 s on 4 vCPUs (AMD EPYC).", "r²SCAN single point, 4 runs (12 atoms): from 14 s (294 k-points, light settings) to 18 s (288 k-points, light settings) on 4 vCPUs (AMD EPYC), summing to 67 s.", "r²SCAN single point, 8 runs: from 13 s (12 atoms, 294 k-points, spin-polarised, light settings) to 40 s (24 atoms, 144 k-points, spin-polarised, light settings) on 16 vCPUs (AMD EPYC), summing to 2.9 min.", "r²SCAN relaxation, 2 runs (12 atoms): 22 s (9×9×9 k-mesh, 4 steps) and 24 s (288 k-points, 8 steps) on 16 vCPUs (AMD EPYC).", "r²SCAN single point with band energies (12 atoms, 288 k-points, bands at 476 k-points): 31 s on 16 vCPUs (AMD EPYC).", "r²SCAN single point with density of states (12 atoms, 135 k-points, 1,080-point k-mesh for the density of states): 10 s on 16 vCPUs (AMD EPYC).", "r²SCAN+SOC single point with density of states (12 atoms, 135 k-points, 1,080-point k-mesh for the density of states): 49 s on 16 vCPUs (AMD EPYC).", "Together these used 88 vCPU-minutes."]}}